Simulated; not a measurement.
{"formula": "AlWO4", "space_group": "C2/m", "property": "electric field gradients and quadrupole couplings", "method": {"name": "r²SCAN+U (U = 3 eV on W)", "program": "dft", "known_error": "In our tests on 74 crystals, none a known magnet or with a U, 83 quadrupole couplings lay typically 10% from the measured ones, but small ones can be far off, and in four salts with nearly degenerate d orbitals Fe's Mössbauer splittings were mostly 1.6 to 3 times too large."}, "notes": ["The gradients are for atoms at rest. Vzz is the tensor's principal value of largest size. A coupling is the size of eQVzz/h, for the isotope's tabulated quadrupole moment Q (Stone, IAEA, INDC(NDS)-0833, 2021). A site's number counts its element's sites in the structure's order.", "Spin–orbit coupling is left out, which can move the gradients at and beside W. In our tests it moved some heavy elements' by next to nothing, and Bi's in Bi₂Se₃ by over half.", "We haven't compared a gradient at W with measurement, so the known error doesn't cover it.", "The remaining notes are on the crystal's structure and ground state.", "In our tests on oxides, the gap in r²SCAN with a U missed measured ones by 0.5 eV on average, and was about as often too wide as too narrow."], "caution": "The crystal's structure or ground state is in some doubt; see the notes after the results.", "structure": {"cell": {"a": 9.114, "b": 5.726, "c": 4.562, "beta": 92.34}, "sites": [["Al", "4i", 0.2393, 0, 0.5108], ["W", "4g", 0, 0.2721, 0], ["O", "4i", 0.0973, 0, 0.8007], ["O", "4i", 0.385, 0, 0.2221], ["O", "8j", 0.1506, 0.2544, 0.3027]], "relaxed_in": "r²SCAN+U (U = 3 eV on W)", "starting_structure": "a measured one from the Crystallography Open Database"}, "values": {"sites": {"Al": {"Vzz_1e21_V_per_m2": 0.53, "asymmetry": 0.12, "Vzz_axis": "at 89° to its shortest bond (to O)", "isotope": "27Al", "quadrupole_coupling_size_MHz": 1.86, "highest_NQR_line_MHz": 0.557}, "W": {"Vzz_1e21_V_per_m2": -2.66, "asymmetry": 0.7}, "O1": {"Vzz_1e21_V_per_m2": -4.77, "asymmetry": 0.24, "isotope": "17O", "quadrupole_coupling_size_MHz": 2.95, "highest_NQR_line_MHz": 0.877}, "O2": {"Vzz_1e21_V_per_m2": -2.97, "asymmetry": 0.42, "isotope": "17O", "quadrupole_coupling_size_MHz": 1.84, "highest_NQR_line_MHz": 0.534}, "O3": {"Vzz_1e21_V_per_m2": -3.96, "asymmetry": 0.15, "isotope": "17O", "quadrupole_coupling_size_MHz": 2.45, "highest_NQR_line_MHz": 0.732}}}, "ground_state": {"method": "r²SCAN+U", "program": "dft", "energy_above_hull_meV_per_atom": 0, "magnetic_order": "none"}, "notes_on_the_results": {"notes": ["By Löwdin's projections, Al's p orbital along the axis of Vzz holds 0.41 electrons, and the two across it 0.43 each on average. These counts move charge from anions to cations, so they compare only between sites with like neighbours, and to about 0.03 electron. So small an imbalance says little about the gradient.", "The remaining notes are on the crystal's structure and ground state.", "Two compounds that might be among its lowest competing phases, W₈O₂₁ (from the Materials Project, space group Pbam, with 116 atoms in its primitive cell) and W₂₅O₇₃ (from the Materials Project, space group P2/c, with 196 atoms in its primitive cell), went uncalculated, so the energy above the hull may be too low."]}, "run_times": {"this_property": ["r²SCAN+U single point with electric field gradients (12 atoms, 320 k-points): 9 s on 4 vCPUs (AMD EPYC).", "r²SCAN+U single point (12 atoms, 320 k-points): 37 s on 4 vCPUs (Intel Xeon).", "Together these used 3.1 vCPU-minutes."]}}